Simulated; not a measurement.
{"fragment": "WOCl2", "formula": "WOCl2", "face": "W(110)", "about": "Part of a network of reactions for the thermal atomic layer deposition of W on itself. The slab was cut from the crystal at rev-vdW-DF2's lattice (a = 3.172 Å), and is 6.7 Å thick, with its lowest 50% of atoms held. In rev-vdW-DF2's tests of this slab with Cl, CO and an adatom, a finer k-mesh than the energies' moved an energy of adsorption by up to 0.04 eV (2.1%), a wider cell (where the site was the same) by 0.010 eV (0.5%), and more held layers by 0.02 eV (0.8%), where the percentages are of those energies' mean size.", "method": "Plane-wave PAW DFT. rev-vdW-DF2 made the structures and vibrations, from starts that learned potentials proposed, and r²SCAN+rVV10, optB88-vdW and RPBE are single points on those structures. optB88-vdW is close kin to rev-vdW-DF2, so their agreement shows little, and RPBE has no dispersion, so it binds large fragments too weakly. A star marks what is adsorbed. Each fragment is alone in its cell on a clean face, where a film that grows is crowded and rough. Energies are electronic, with no zero-point energy unless they say so. The slab is W64, with its lowest 32 atoms held, in a cell of 1.14 nm² by 25 Å, with a dipole correction. Its k-mesh is 3×3 for structures and 3×3 for energies, which are extrapolated from a Gaussian smearing of 0.2 eV. Each energy had a search for lower electronic states. rev-vdW-DF2's also tested for a magnet, and the other methods have spin only where it found one. Free molecules and solids were relaxed in rev-vdW-DF2 too, in cells and meshes of their own, and each method has one cutoff for them and the slab. Atoms count as bonded within 1.22 times the sum of their covalent radii plus 0.1 Å, and hollows of different stacking aren't told apart. Wavenumbers are with the slab held still, so by the reduced mass the stretch of a bond to one of its atoms is too low, by up to about half where that atom is much the lighter.", "search": "The learned potential PET-MAD relaxed 112 starts, which were made by docking it at random sites. It then tried 64 changes to the lowest. Another learned potential relaxed 144 more starts. DFT relaxed 5 of the proposed structures.", "known_errors": ["Against 9 binding energies of H, O and small molecules on Ru, Rh and Ir, derived from measurements, the mean absolute error was 0.33 eV (29% of the mean size) in rev-vdW-DF2, 0.49 (43%) in r²SCAN+rVV10, 0.33 (29%) in optB88-vdW and 0.29 (25%) in RPBE. In rev-vdW-DF2, all of them were too strong. RPBE's error is mostly that of NH₃ and two alkanes, which it binds too weakly or not at all. In rev-vdW-DF2, 7 differences between them of over 0.2 eV (0.61 on average) were 25% off, and 100% had the right sign. So rev-vdW-DF2 missed our pass mark (0.2 eV and 25%, with differences under 50% off and 85% right in sign). Trends between faces are barely tested. No measured case had a halogen, a precursor or a large ligand, or was on Mo or a compound.", "In all 26 whole reactions that were checked against tabulated enthalpies (of metal halides, carbonyls and RuO₄), all four methods put the way from the gaseous precursor to the film too far uphill, by a mean 1.6 to 1.9 eV a molecule (47% to 57% of the mean size). Their spread doesn't show this error, and how it's shared among the steps is unknown.", "A random 75 early fragments were searched again, about three times as hard and from another seed. In rev-vdW-DF2 that found a state over 0.1 eV lower (3% of a mean formation energy) in 6 of them, by at most 0.8 eV. The larger ones among them had had about 50 to 65 starts on PET-MAD, where later ones have 112."], "first_starts_that_became_something_else_on_PET-MAD": {"WOCl* + Cl*": 52, "WCl2* + O*": 1}, "adsorption_energy_eV": {"reaction": "WOCl2(g) → WOCl2*", "unpaired_electrons_in_the_gas": 2, "rev-vdW-DF2": -5.21, "r²SCAN+rVV10": -5.51, "optB88-vdW": -5.11, "RPBE": -3.77, "range": "1.74 eV, 36% of their mean size (0.40 eV without RPBE)", "signs": "agree"}, "formation_energy_eV": {"reaction": "W(solid) + 2 HCl(g) + H2O(g) → WOCl2* + 2 H2(g)", "rev-vdW-DF2": -3.68, "r²SCAN+rVV10": -3.97, "optB88-vdW": -3.91, "RPBE": -2.69, "range": "1.28 eV, 36% of their mean size (0.29 eV without RPBE)", "signs": "agree"}, "desorption": {"about": "Whole, by detailed balance with an ideal gas, assuming that every collision sticks with no barrier, on 15 sites a nm². It may react sooner. The adsorbate's atoms vibrate harmonically on a rigid slab, with imaginary modes and those under 50 cm⁻¹ raised to that, which understates the entropy of what is loosely bound.", "°C": [200, 300, 400], "rev-vdW-DF2_zero_point_change_on_adsorbing_eV": 0.03, "free_energy_of_adsorption_at_10_Pa_eV": {"rev-vdW-DF2": [-3.73, -3.43, -3.14], "r²SCAN+rVV10": [-4.03, -3.74, -3.44], "optB88-vdW": [-3.64, -3.34, -3.05], "RPBE": [-2.29, -1.99, -1.7]}, "log10_rate_constant_per_s": {"rev-vdW-DF2": [-36.0, -26.5, -19.9], "r²SCAN+rVV10": [-39.3, -29.2, -22.2], "optB88-vdW": [-35.0, -25.7, -19.2], "RPBE": [-20.7, -13.9, -9.1], "range": [18.6, 15.3, 13.1], "range_without_RPBE": [4.3, 3.5, 3.0]}}, "in_rev-vdW-DF2": {"bonded": "W to 4 W; Cl to 1 W; O to 2 W", "bonds_to_the_slab_Å": {"W1–W(s)": [2.49, 2.81, 2.88, 3.11], "Cl3–W(s)": [2.52], "O4–W(s)": [2.1, 2.24]}, "own_bonds_Å": {"W1–Cl2": 2.3, "W1–Cl3": 2.4, "W1–O4": 1.9}, "bader_charge_e": -1.03, "bader_charges_e": {"W1": 1.14, "Cl2": -0.52, "Cl3": -0.55, "O4": -1.1}, "work_function_eV": {"clean": 5.02, "with_it": 5.25}, "d_band_centre_of_the_bonded_atoms_when_clean_eV": 0.0, "largest_move_of_a_slab_atom_Å": 0.13, "wavenumbers_cm-1": "43 56 82 91 111 160 204 252 288 352 392 600", "poses_and_their_eV_above_it_on_the_structures_mesh": [["W to 4 W; Cl to 1 W; O to 2 W", 0.0], ["W to 4 W; Cl to 1 W; O to 3 W", 0.03], ["W to 4 W; Cl to 1 W; O to 1 W", 0.11], ["W to 4 W; Cl to 3 W; O to 1 W", 0.22]], "structure_Å": "W1 0.00 0.00 2.07; Cl2 -1.03 -0.72 4.00; Cl3 2.01 -1.19 2.63; O4 -0.43 1.81 1.70; W(s) -0.89 -1.06 0.00; W(s) -1.78 1.62 0.11; W(s) 1.88 -0.99 0.13; W(s) 1.03 1.60 0.02"}, "doubts": ["Some of these results are doubtful; see the notes after them."], "notes_on_the_results": {"doubts": ["Each method takes the free molecule at its own lowest spin, with 0 unpaired electrons in rev-vdW-DF2, but 2 in r²SCAN+rVV10 and 2 in RPBE. On the surface they all began from rev-vdW-DF2's spin, so one that favours another may bind it too weakly, by up to several tenths of an eV.", "In DFT 1 of its 5 starts didn't stay whole, and the lowest of those became WOCl* + Cl*, so this minimum may be a high and short-lived one, whose energy is no guide to how strongly the face binds it."]}, "run_times": ["a search for a fragment's poses with the learned potential PET-MAD (68 atoms): 290 s on 16 vCPUs (AMD EPYC).", "relaxations with a learned potential, and not DFT (68 atoms): 10 s on one shared H100.", "rev-vdW-DF2 relaxation of a slab, 6 runs (64 to 68 atoms): 78 to 670 s each on 16 vCPUs (AMD EPYC, Intel Xeon).", "rev-vdW-DF2 single point on a slab, with a search for lower electronic states, 4 runs (64 to 68 atoms): 122 to 651 s each on 16 vCPUs (AMD EPYC, Intel Xeon).", "r²SCAN+rVV10 single point on a slab, with a search for lower electronic states, 2 runs (64 to 68 atoms): 151 to 208 s each on 16 vCPUs (AMD EPYC, Intel Xeon).", "optB88-vdW single point on a slab, with a search for lower electronic states, 2 runs (64 to 68 atoms): 45 to 75 s each on 16 vCPUs (AMD EPYC, Intel Xeon).", "RPBE single point on a slab, with a search for lower electronic states, 2 runs (64 to 68 atoms): 29 to 37 s each on 16 vCPUs (AMD EPYC).", "rev-vdW-DF2 force constants of an adsorbate by finite differences in the DFT code (68 atoms): 1,550 s on 16 vCPUs (Intel Xeon)."]}